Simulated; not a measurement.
{"formula": "La2Pt4ZnAs3", "space_group": "P-4m2", "property": "electric field gradients and quadrupole couplings", "method": {"name": "r²SCAN", "program": "dft", "known_error": "In our tests on 74 crystals, 83 quadrupole couplings of various elements lay typically 10% from the measured ones, and within 25% four times in five, though small ones can be far off."}, "notes": ["The gradients are for atoms at rest. Vzz is the tensor's principal value of largest size. A coupling is the size of eQVzz/h, for the isotope's tabulated quadrupole moment Q (Stone, IAEA, INDC(NDS)-0833, 2021). A site's number counts its element's sites in the structure's order.", "Spin–orbit coupling is left out, which can move the gradients at and beside Pt. In our tests it moved some heavy elements' by next to nothing, and Bi's in Bi₂Se₃ by over half."], "caution": "Some of these results are doubtful; see the notes after them.", "structure": {"cell": {"a": 4.402, "c": 10.07}, "sites": [["La", "2g", 0, 0.5, 0.2444], ["Pt", "1a", 0, 0, 0], ["Pt", "1b", 0.5, 0.5, 0], ["Pt", "2g", 0, 0.5, 0.6221], ["Zn", "1c", 0.5, 0.5, 0.5], ["As", "1d", 0, 0, 0.5], ["As", "2g", 0, 0.5, 0.867]], "relaxed_in": "r²SCAN", "starting_structure": "a calculated one from the Alexandria database"}, "values": {"sites": {"La": {"Vzz_1e21_V_per_m2": -2.12, "asymmetry": 0.69, "isotope": "139La", "quadrupole_coupling_size_MHz": 10.5, "highest_NQR_line_MHz": 2.15}, "Pt1": {"Vzz_1e21_V_per_m2": null}, "Pt2": {"Vzz_1e21_V_per_m2": null}, "Pt3": {"Vzz_1e21_V_per_m2": null}, "Zn": {"Vzz_1e21_V_per_m2": 0.18, "asymmetry": 0.0, "isotope": "67Zn", "quadrupole_coupling_size_MHz": 0.526, "highest_NQR_line_MHz": 0.158}, "As1": {"Vzz_1e21_V_per_m2": -4.45, "asymmetry": 0.0, "Vzz_axis": "along c", "isotope": "75As", "quadrupole_coupling_size_MHz": 33.5, "highest_NQR_line_MHz": 16.7}, "As2": {"Vzz_1e21_V_per_m2": -3.92, "asymmetry": 0.83, "Vzz_axis": "at right angles to c", "isotope": "75As", "quadrupole_coupling_size_MHz": 29.5, "highest_NQR_line_MHz": 16.3}}}, "ground_state": {"method": "r²SCAN", "program": "dft", "energy_above_hull_meV_per_atom": 108, "magnetic_order": "none"}, "notes_on_the_results": {"notes": ["In 10²¹ V/m², Vzz comes out as −1.18 (asymmetry 0.00) at Pt1, −2.65 (asymmetry 0.00) at Pt2 and +11.2 (asymmetry 0.36) at Pt3. That isn't given as a value, since it's what is left of large parts that cancel, on which our codes have disagreed.", "By Löwdin's projections, As1's p orbital along the axis of Vzz holds 1.25 electrons, and the two across it 1.25 each on average; As2's p orbital along the axis of Vzz holds 1.26 electrons, and the two across it 1.19 each on average. These counts move charge from anions to cations, so they compare only between sites with like neighbours, and to about 0.03 electron. In our tests an imbalance of under 0.2 electron followed the gradient poorly.", "At La and Zn, a coarser mesh of k-points may change the gradient by up to a quarter, or by 0.04 × 10²¹ V/m² where it is small.", "Where the asymmetry is near 1, Vzz's sign and axis say little."]}, "run_times": {"this_property": ["r²SCAN single point with electric field gradients (10 atoms, 2,028 k-points): 39 s on 16 vCPUs (Intel Xeon).", "r²SCAN single point with electric field gradients (10 atoms, 968 k-points): 88 s on 4 vCPUs (Intel Xeon).", "r²SCAN single point (10 atoms, 432 k-points): 66 s on 4 vCPUs (Intel Xeon).", "Together these used 21 vCPU-minutes."]}}